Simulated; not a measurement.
{"formula": "AgTa2Se2S4", "space_group": "C2/m", "property": "relaxed structure and formation energy", "method": {"name": "r²SCAN+rVV10", "program": "dft", "known_error": "On layered crystals in our tests, it missed measured formation enthalpies by 0.08 eV per atom and volumes by 1.9% on average. Its competing phases and elements may have used any of our builds. Put on one zero, their energies agreed within 0.13 meV per atom in nine of ten, but about one magnetic run in fifty ended in another state."}, "notes": ["A learned potential took the relaxation's first steps, and DFT finished it. No distortion of lower symmetry was looked for, except any that an order of spins or orbitals brings, so the crystal may be unstable against one.", "In our tests the cohesive energies of 22 transition metals missed by 0.4 eV per atom on average, and a compound carries its elements' errors in proportion.", "A label such as S1 counts that element's sites, in the structure's order.", "The formation energy is relative to fcc Ag, bcc Ta, trigonal Se and orthorhombic S₈.", "Our list of phases has no other structure of this formula, so none was compared."], "caution": "Some of these results are doubtful; see the notes after them.", "structure": {"cell": {"a": 12.252, "b": 3.295, "c": 10.155, "beta": 112.91}, "sites": [["Ag", "2a", 0, 0, 0], ["Ta", "4i", 0.3117, 0, 0.6999], ["Se", "4i", 0.0116, 0, 0.2606], ["S", "4i", 0.2183, 0, 0.1352], ["S", "4i", 0.334, 0, 0.4543]], "relaxed_in": "r²SCAN+rVV10", "before_relaxation": {"source": "a calculated one from the Open Quantum Materials Database", "space_group": "C2/m", "cell": {"a": 12.994, "b": 3.301, "c": 10.509, "beta": 116.06}, "sites": [["Ag", "2a", 0, 0, 0], ["Ta", "4i", 0.3155, 0, 0.6996], ["Se", "4i", 0.0136, 0, 0.2572], ["S", "4i", 0.2127, 0, 0.1424], ["S", "4i", 0.3286, 0, 0.4578]]}}, "values": {"formation_energy_eV_per_atom": -0.767, "energy_above_hull_meV_per_atom": 68, "cohesive_energy_eV_per_atom": 4.94, "band_gap_eV": 0.0, "states_at_fermi_level_per_eV_per_atom": 0.29, "unenhanced_sommerfeld_coefficient_mJ_per_K2_per_mol_of_atoms": 0.68, "density_g_per_cm3": 6.65, "volume_Å3_per_atom": 20.98, "magnetic_order": "antiferromagnetic", "kind_of_order_is_decided_in_this_method": true, "net_moment_μB_per_formula_unit": 0.0, "formation_energy_with_spin_orbit_eV_per_atom": -0.764, "band_gap_with_spin_orbit_eV": 0.0, "states_at_fermi_level_with_spin_orbit_per_eV_per_atom": 0.3, "dimensions_of_bonding": 2, "is_polar": false, "nearest_neighbours_Å": {"Ta–S": 2.48, "Ag–S": 2.49, "Ag–Se": 2.59}, "neighbours": {"Ag": "2 S at 2.49 Å, 2 Se at 2.59 Å, 2 Ag at 3.29 Å and 4 Ta at 3.44 Å [AgS₂Se₂ square, angles 79 to 101°]", "Ta": "5 S (2 at 2.48, 2 at 2.49 and 1 at 2.61 Å), 2 Se at 2.62 Å, 2 Ta at 3.29 Å and 2 Ag at 3.44 Å", "Se": "1 Ag at 2.59 Å and 2 Ta at 2.62 Å", "S1": "2 Ta at 2.48 Å and 1 Ag at 2.49 Å", "S2": "3 Ta (2 at 2.49 and 1 at 2.61 Å)"}, "lowest_mixture_of_other_formulas": [{"formula": "TaS2", "space_group": "P6_3/mmc", "share_of_atoms": 0.667, "formation_energy_eV_per_atom": -1.209, "structure_is_from": "the Materials Project"}, {"formula": "AgSe2", "space_group": "Pa-3", "share_of_atoms": 0.333, "formation_energy_eV_per_atom": -0.088, "structure_is_by_analogy": true}], "energy_above_that_mixture_meV_per_atom": 68}, "notes_on_the_results": {"notes": ["The values with spin–orbit coupling rest on a further run, with no atom moved and the spins started along c. All the others leave it out. The coupling's change in the states at the Fermi level is only rough, above all near a band's edge, since its tetrahedra aren't corrected for the bands' curvature.", "The hull is built from a list of measured and predicted phases of these elements, in the same method. Most of those were relaxed by a learned potential and then loosely by DFT, which in a few left the potential's cell as it was. Unlike the crystal, the competing phases and elements weren't searched for opposed orders of spins that no one atom holds, which could lower some of them.", "The states at the Fermi level are averaged over about 0.1 eV. Its bands overlap so little that this average may be what gives it most of them, so they and the Sommerfeld coefficient are only rough.", "Through its 2 Se and 2 S, Ag shares edges with 4 Ta. Through its 2 Se and 5 S, Ta shares faces with 2 Ta, and edges with 2 Ag and 2 Ta.", "The strongest bonds, judged by their lengths, form layers, and the shortest contact between those is S–S at 3.54 Å.", "Each spin is spread over several atoms or lies between them. The spin density's absolute value adds up to 0.72 μB per formula unit, and the moments within atomic spheres, without their signs, to 0.47. The state that counts as parallel spins has a net moment of 0.46 μB per formula unit. DFT often gives a metal weak moments that the real one lacks, so this one's may not be real.", "It has no gap, as the valence and conduction bands overlap, by at least 0.13 eV.", "With spin–orbit coupling it has no gap, as the valence and conduction bands overlap by at least 0.13 eV. Without it there is none, as they overlap by at least 0.13 eV. The two overlaps come from different k-points, so a change in them needn't all be the coupling's."]}, "run_times": {"relaxation_and_ground_state": ["The learned potential PET-MAD, first guess at the structure, which DFT may not use (9 atoms): 10 s on 4 vCPUs (Intel Xeon).", "r²SCAN+rVV10 single point, 3 runs (9 atoms): from 8 s (216 k-points, light settings) to 30 s (54 k-points, spin-polarised) on 4 vCPUs, summing to 47 s.", "r²SCAN+rVV10 single point, 8 runs (light settings): from 5 s (9 atoms, 225 k-points, spin-polarised) to 26 s (18 atoms, 108 k-points, spin-polarised) on 16 vCPUs (AMD EPYC), summing to 88 s.", "r²SCAN+rVV10 relaxation, 4 runs (9 atoms): from 11 s (480 k-points, 5 steps) to 42 s (480 k-points, spin-polarised, 5 steps) on 16 vCPUs, summing to 1.9 min.", "r²SCAN+rVV10 single point, 14 runs (spin-polarised, light settings): from 14 s (9 atoms, 120 k-points) to 90 s (18 atoms, 60 k-points) on 4 vCPUs (Intel Xeon), summing to 8.9 min.", "r²SCAN+rVV10 single point, 6 runs (18 atoms, spin-polarised): from 59 s (240 k-points) to 8.7 min (600 k-points) on 16 vCPUs (Intel Xeon), summing to 17 min.", "r²SCAN+rVV10 relaxation (18 atoms, 240 k-points, spin-polarised, 5 steps): 92 s on 16 vCPUs (Intel Xeon).", "r²SCAN+rVV10 single point with band energies, 3 runs (18 atoms, 240 k-points, spin-polarised): from 84 s (bands at 59 k-points) to 3.8 min (bands at 304 k-points) on 16 vCPUs (Intel Xeon), summing to 7.0 min.", "r²SCAN+rVV10 single point with density of states (18 atoms, 60 k-points, 480-point k-mesh for the density of states, spin-polarised): 87 s on 16 vCPUs (Intel Xeon).", "r²SCAN+rVV10+SOC single point with density of states (18 atoms, 60 k-points, 480-point k-mesh for the density of states): 29 min on 16 vCPUs (Intel Xeon).", "r²SCAN+rVV10+SOC single point with band energies (18 atoms, 60 k-points, bands at 15 k-points): 7.4 min on 16 vCPUs (Intel Xeon).", "Together these used 18 vCPU-hours."]}}